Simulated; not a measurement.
{"what": "the F 1s, Si 2p and O 1s XPS lines at a defect", "defect": "a vacancy of O", "passivant": "F", "place": "1.8 Å into the amorphous SiO₂ from interface 1, strained Si₀.₇₅Ge₀.₂₅(001) under SiO₂", "stack": "SiO₂ on strained Si₀.₇₅Ge₀.₂₅(001)", "model": "The clean cell has 208 atoms and is 10.9 × 10.9 Å in the plane. It repeats 18 Å of Si₀.₇₅Ge₀.₂₅ and 12 Å of amorphous SiO₂, with no vacuum. In the plane the Si₀.₇₅Ge₀.₂₅ has r²SCAN's lattice constant of Si (a = 5.444 Å). The alloy is ordered, but its atoms that bond to the film's anions are all Si, and so are those that bear H. Its band edges are those of a 16-atom cell of another order, which in r²SCAN lay within 0.06 eV (about 10% of the gap) of the mean of six random 64-atom ones. The film is one small, fully bonded network of about 2.2 g/cm³, which stands in for the glass. The channel's atoms with one, two and three bonds to O number 2, 5 and 2 at interface 1, and 2, 5 and 0 at interface 2. The cell has the bonds of a model of SiO₂ on Si(001). That is one of 48 networks that were annealed by switching bonds under a model of springs, with six H atoms on chosen sorts of site. The learned potential PET-MAD relaxed the lowest, and r²SCAN chose among eight for a low energy, a clean gap, a small field in the channel and a usual density. The cell was aged until 47 anneals and pushes with PET-MAD proposed nothing that r²SCAN put 0.01 eV lower. r²SCAN then relaxed its atoms and its period. A real interface has many local structures, and this is only one. The disorder of so small a cell leaves a built-in field of about 0.5 V/nm in the film, in HSE06, which shifts its levels with depth. The alloy's order has two planes of pure Si and two of half Ge in turn, which a trend with depth will follow. The three planes beside interface 2 have no Ge.", "method": "XPS binding energies by ΔSCF in VASP 6.6.1, with plane waves to 420 eV and PAW potentials, in the screened hybrid HSE06, the meta-GGA r²SCAN and the GGA PBEsol, each self-consistent. A binding energy is the total energy with one core electron taken from one atom, less the ground state's, with the atoms held. The valence electrons relax about the hole. The hole is spherical and has no spin, and the other core electrons are frozen, so there are no multiplets, spin–orbit splittings, satellites or widths. The structures were relaxed beforehand in our DFT code's HSE06. The runs have the one k-point (¼, ¼, ¼). The electron leaves the cell, and the hole's periodic images are removed by this study's own solution of Komsa and Pasquarello's model, with the layers' calculated optical permittivities. That leaves a lone hole at its nearest interface, with the thick layer on each side going on for ever, and with any layer of under 8.5 Å between them as it is. No layer has free carriers. The defect has the lowest form that a search found near its site, from starts that were built by rule or proposed by learned potentials. It's named as it was built, and its bonds show what it became. Only a few of the added and near atoms have a hole. Most near ones were picked for a bond to an added atom or for the largest change of their potential in our DFT code, so they aren't typical. Each charge has the spin that a search for lower electronic states found in our DFT code, and keeps it with the hole. Of the charges that stayed at the defect, those given are up to three that HSE06 has lowest as the Fermi level crosses the gap of Si₀.₇₅Ge₀.₂₅, with the one at its top, and the neutral one of a bare O vacancy. None under −4 was tried, and those over +4 only for some impurities and added protons. The defect's own images are removed by that model too, with static permittivities, and its cell is lined up with the clean stack at the far atoms. The PAW files are F, Ge_d_GW, H, O and Si_GW. VASP's warning from BRMIX comes once, as a charged cell's run starts from neutral atoms' densities, and is harmless there. Where mixing didn't settle, a run went on by direct minimisation, and any error from FEXCP is that first try's.", "known_errors": "Against measurements, this study's HSE06 values (r²SCAN's at metals) were off on average by 0.32 eV (28.4%) in 55 shifts of atoms at interfaces or defects (with the right sign in 50 of the 51 of 0.3 eV or more), 0.33 eV (12.1%) in 16 shifts between layers (with the right sign in 16 of the 16 of 0.3 eV or more) and 0.42 eV (42% of a typical shift of 1 eV) in 38 lines counted from another element's or from a metal's Fermi level. Our marks are 25% with nine right signs in ten for each of the first two groups, and 0.5 eV for the third. By those, the first misses. Without GeO₂'s values, whose miss led us to change Ge's PAW file, the first group was 0.29 eV (26.6%) off, and the first misses. 49 more measured values have no calculated one. A measured peak's assignment to a bonding is itself often inferred, and some were measured on another shell, as Ga's and Ge's 3d. Of the shifts in the first two groups, Si's 36 were 0.20 eV (10.8%) off; O's 12 were 0.50 eV (32.1%) off. As a test of the frozen core, HSE06's shifts between gas molecules were set against all-electron ΔSCF in PySCF: F 1s was, on average over 9 shifts, 0.05 eV (3%) off, mostly too large; Si 2p was, on average over 5 shifts, 0.26 eV (12%) too large; O 1s was, on average over 15 shifts, 0.02 eV (1%) off. In r²SCAN, a cell of twice the area moved six shifts in three clean stacks by up to 0.04 eV (4% of a shift of 1 eV), and a 4 × 4 mesh of k-points by up to 0.01. A shift between two layers includes this model's interface dipole. Its error can only be judged from the band offsets, which have the functional's own error too. Over this study's defects the size checks average 0.02, 0.03 and 0.07 eV at charges 0, ±1 and ±2 (about 9, 3 and 6% of the initial-state changes), though far-reaching forms have none. At ±3 and ±4, where few have one, the correction for the defect's images averages 0.4 eV (25%). No higher charge has one, so those are the least sure. ", "notes": ["An unpaired electron splits the lines of the atoms that it lies on, and the values are of the mean.", "No value is given where the far atoms' levels don't move as a lone hole would move them, so that its images can't be removed. That is so in PBEsol for F209 in charge +1 and O174 in charge 0.", "No value is given where the hole pulls an empty level under the filled ones, and draws electrons into it, which sudden photoemission need not do. That is so in r²SCAN and PBEsol for Si105 in charge +1 and Si105 in charge 0.", "A hole and its periodic images can pull an empty level under the filled ones, and the lowest state then has electrons in that level, which sudden photoemission need not put there. Where that happened or was likely, or the run didn't settle, the value is instead that of the state which direct minimisation reaches from the ground state's orbitals, with no empty bands, of which VASP warns. That is so in PBEsol for Si117 in charge +1.", "No value is given where it wasn't run, as r²SCAN's hole had drawn electrons into an empty level. That is so in HSE06 for Si105 in charge 0."], "conventions": "A shift is positive where the binding energy is higher, and counts from a layer's mean line in the clean stack: Si 2p from that of the Si₀.₇₅Ge₀.₂₅ and O 1s from that of the amorphous SiO₂. A mean line is that of the layer's regular inner atoms, with their mean initial state and the mean screening of up to three of them. A shift's initial-state part is that of the core's Kohn–Sham level in the ground state, and its final-state part is the rest, which comes from how the hole is screened. Each binding energy is calculated as a difference from the same line in a gas, and put on an absolute scale by the measured F 1s at 694.23 eV in HF (as given in Huang, J. Chem. Theory Comput., 20, 7990, 2024), Si 2p at 107.3 eV in SiH₄ (as given in Ozaki, arXiv:1607.05544, 2016) and O 1s at 539.9 eV in H₂O (as given in Huang, J. Chem. Theory Comput., 20, 7990, 2024). A shift uses no measured value. The valence edge of Si₀.₇₅Ge₀.₂₅ is its bulk's, at the layer's middle in the clean stack, in each functional's own bands, and a crystal's includes spin–orbit coupling. Its distance from this cell's last filled level is our DFT code's, with r²SCAN's for PBEsol. A measurement from the Fermi level is higher by that level's height over the edge. An IAO charge is an atom's charge in our DFT code's intrinsic atomic orbitals, in HSE06, without the hole. Atoms keep their numbers in the clean stack. A depth counts from the plane that divides two layers, which an interface's own atoms can lie on either side of. Both interfaces are strained Si₀.₇₅Ge₀.₂₅(001) under SiO₂. Added atoms follow the last. A change is an atom's binding energy with the defect, less its own in the clean stack. Places in Å count from the defect's centre, with z across the layers. In the model of the images the defect is three Gaussian charges of either sign, at that centre and 4 Å above and below it, which add up to its own and are fitted to the far atoms' levels.", "mean_lines_of_the_clean_stack": [{"line": "Si 2p", "layer": "Si₀.₇₅Ge₀.₂₅", "inner_atoms": 56, "of_which_a_hole_counts_in_the_mean": 1, "shift_eV": "the zero", "Si 2p binding energy from the valence edge of Si₀.₇₅Ge₀.₂₅, eV": {"HSE06": 99.41, "r²SCAN": 99.53, "PBEsol": 99.84}, "standard_deviation_of_their_initial_state_shifts_in_PBEsol_eV": 0.09, "slope_of_the_layer's_initial_state_shifts_along_z_in_PBEsol_eV_per_nm": -0.04, "part of the line that is screening by the other layers, in the continuum model, eV": 0.02}, {"line": "Si 2p", "layer": "amorphous SiO₂", "inner_atoms": 17, "of_which_a_hole_counts_in_the_mean": 3, "shift_eV": {"HSE06": 4.19, "r²SCAN": 4.3, "PBEsol": 3.9}, "Si 2p binding energy from the valence edge of Si₀.₇₅Ge₀.₂₅, eV": {"HSE06": 103.6, "r²SCAN": 103.83, "PBEsol": 103.75}, "standard_deviation_of_their_initial_state_shifts_in_PBEsol_eV": 0.22, "slope_of_the_layer's_initial_state_shifts_along_z_in_PBEsol_eV_per_nm": 0.67, "part of the line that is screening by the other layers, in the continuum model, eV": -0.24}, {"line": "O 1s", "layer": "amorphous SiO₂", "inner_atoms": 28, "of_which_a_hole_counts_in_the_mean": 3, "shift_eV": "the zero", "O 1s binding energy from the valence edge of Si₀.₇₅Ge₀.₂₅, eV": {"HSE06": 532.59, "r²SCAN": 532.88, "PBEsol": 533.03}, "standard_deviation_of_their_initial_state_shifts_in_PBEsol_eV": 0.15, "slope_of_the_layer's_initial_state_shifts_along_z_in_PBEsol_eV_per_nm": 0.67, "part of the line that is screening by the other layers, in the continuum model, eV": -0.24}], "the_same_atoms_in_the_clean_stack": [{"atom": "Si105", "place": "0.6 Å into the amorphous SiO₂ from interface 1", "bonds_angstrom": {"O200": 1.646, "O174": 1.652, "Si100": 2.304, "Ge103": 2.394}, "iao_charge": 1.06, "Si 2p shift, eV": {"HSE06": 1.81, "r²SCAN": 1.84, "PBEsol": 1.62}, "parts_of_PBEsol's_shift_eV": {"initial_state": 0.89, "final_state": 0.73}}, {"atom": "Si117", "place": "3.4 Å into the amorphous SiO₂ from interface 1", "bonds_angstrom": {"O198": 1.609, "O183": 1.613, "O206": 1.624, "O200": 1.624}, "iao_charge": 1.83, "Si 2p shift, eV": {"HSE06": 3.83, "r²SCAN": 3.93, "PBEsol": 3.54}, "parts_of_PBEsol's_shift_eV": {"initial_state": 1.39, "final_state": 2.15}}, {"atom": "O174", "place": "1.5 Å into the amorphous SiO₂ from interface 1", "bonds_angstrom": {"Si135": 1.623, "Si105": 1.652}, "bond_angles_degrees": [132], "O 1s shift, eV": {"HSE06": -0.82, "r²SCAN": -0.83, "PBEsol": -0.84}, "parts_of_PBEsol's_shift_eV": {"initial_state": 0.0, "final_state": -0.84}}], "with_the_defect": [{"charge": "+1", "net_spin_moment_mu_B": 0, "Fermi levels at which our DFT code's HSE06 has it lowest of the charges that stayed at the defect, in eV over the valence edge of Si₀.₇₅Ge₀.₂₅ where that layer comes nearest, in a gap of 0.91 eV": [0.0], "place": "1.8 Å into the amorphous SiO₂ from interface 1", "new_bonds_angstrom": {"Si105–F209": 2.02, "Si117–F209": 1.67}, "atoms_with_a_hole": [{"atom": "F209", "which": "added", "place": "1.9 Å into the amorphous SiO₂ from interface 1", "bonds_angstrom": {"Si117": 1.674, "Si105": 2.023}, "bond_angles_degrees": [134], "iao_charge": -0.48, "F 1s binding energy from the valence edge of Si₀.₇₅Ge₀.₂₅, eV": {"HSE06": 688.25, "r²SCAN": 688.49}}, {"atom": "Si105", "which": "bonded to the added F", "place": "0.4 Å into the amorphous SiO₂ from interface 1", "bonds_angstrom": {"O174": 1.618, "F209": 2.023, "Si100": 2.272, "Ge103": 2.373}, "iao_charge": 0.92, "Si 2p shift, eV": {"HSE06": 2.66}, "change_eV": {"HSE06": 0.85}}, {"atom": "Si117", "which": "bonded to the added F", "place": "3.5 Å into the amorphous SiO₂ from interface 1", "bonds_angstrom": {"O198": 1.579, "O183": 1.589, "O206": 1.595, "F209": 1.674}, "iao_charge": 1.9, "Si 2p shift, eV": {"HSE06": 5.51, "r²SCAN": 5.54, "PBEsol": 5.02}, "parts_of_PBEsol's_shift_eV": {"initial_state": 2.86, "final_state": 2.16}, "change_eV": {"HSE06": 1.68, "r²SCAN": 1.6, "PBEsol": 1.49}, "parts_of_PBEsol's_change_eV": {"initial_state": 1.47, "final_state": 0.02}}, {"atom": "O174", "which": "2.6 Å from the defect's centre", "place": "1.5 Å into the amorphous SiO₂ from interface 1", "bonds_angstrom": {"Si105": 1.618, "Si135": 1.63}, "bond_angles_degrees": [145], "iao_charge": -0.89, "O 1s shift, eV": {"HSE06": 0.18, "r²SCAN": 0.12, "PBEsol": 0.03}, "parts_of_PBEsol's_shift_eV": {"initial_state": 1.02, "final_state": -0.99}, "change_eV": {"HSE06": 1.0, "r²SCAN": 0.96, "PBEsol": 0.87}, "parts_of_PBEsol's_change_eV": {"initial_state": 1.01, "final_state": -0.14}}], "near_atoms_angstrom": {"F209": [-0.01, -0.01, 0.04], "Si117": [-0.2, 0.16, 1.69], "Si105": [0.7, 1.19, -1.43], "O206": [0.14, 1.69, 1.94], "O183": [-1.72, -0.28, 1.92], "O174": [1.18, 2.28, -0.34], "O198": [0.81, -0.83, 2.4], "Ge103": [2.22, -0.4, -2.32], "Si135": [0.89, 2.9, 1.14], "O208": [-1.71, -1.9, -2.16], "O201": [3.0, -1.21, 1.18], "Si100": [-0.85, 2.14, -2.78], "Si125": [3.28, -1.51, -0.4], "Si137": [2.31, -1.42, 2.63], "O203": [0.28, -3.52, -1.47], "O190": [-3.65, -0.31, -1.38], "Si126": [-2.44, -1.46, 2.78], "H106": [-1.7, 3.03, -1.96], "Si98": [-0.55, -2.92, -2.74]}, "PBEsol's initial-state changes of the near atoms' lines, with no hole, eV": {"Si117 2p": 1.47, "Si105 2p": 1.24, "O206 1s": 1.1, "O183 1s": 0.98, "O174 1s": 1.01, "O198 1s": 1.0, "Ge103 2p": 0.62, "Si135 2p": 0.85, "O208 1s": 0.38, "O201 1s": 0.57, "Si100 2p": 0.68, "Si125 2p": 0.51, "Si137 2p": 0.64, "O203 1s": 0.37, "O190 1s": 0.35, "Si126 2p": 0.58, "Si98 2p": 0.34}}, {"charge": "0", "net_spin_moment_mu_B": 1, "hirshfeld_spins_in_dft's_HSE06": {"Si105": 0.56}, "place": "3.8 Å into the amorphous SiO₂ from interface 1", "new_bonds_angstrom": {"Si117–F209": 1.58}, "atoms_with_a_hole": [{"atom": "F209", "which": "added", "place": "5.8 Å into the amorphous SiO₂ from interface 1", "bonds_angstrom": {"Si117": 1.578}, "iao_charge": -0.54, "F 1s binding energy from the valence edge of Si₀.₇₅Ge₀.₂₅, eV": {"HSE06": 686.66, "r²SCAN": 686.99, "PBEsol": 687.04}}, {"atom": "Si105", "which": "3.5 Å from the defect's centre", "place": "0.5 Å into the amorphous SiO₂ from interface 1", "bonds_angstrom": {"O174": 1.666, "Si100": 2.28, "Ge103": 2.382}, "bond_angles_degrees": [102, 113, 113], "iao_charge": 0.53}, {"atom": "Si117", "which": "bonded to the added F", "place": "4.4 Å into the amorphous SiO₂ from interface 1", "bonds_angstrom": {"F209": 1.578, "O206": 1.584, "O198": 1.597, "O183": 1.622}, "iao_charge": 1.9, "Si 2p shift, eV": {"HSE06": 4.38, "r²SCAN": 4.46, "PBEsol": 4.02}, "parts_of_PBEsol's_shift_eV": {"initial_state": 1.6, "final_state": 2.42}, "change_eV": {"HSE06": 0.55, "r²SCAN": 0.53, "PBEsol": 0.49}, "parts_of_PBEsol's_change_eV": {"initial_state": 0.21, "final_state": 0.28}}, {"atom": "O174", "which": "3.5 Å from the defect's centre", "place": "1.3 Å into the amorphous SiO₂ from interface 1", "bonds_angstrom": {"Si135": 1.614, "Si105": 1.666}, "bond_angles_degrees": [130], "iao_charge": -0.9, "O 1s shift, eV": {"HSE06": -1.1, "r²SCAN": -1.12}, "change_eV": {"HSE06": -0.27, "r²SCAN": -0.29}}], "near_atoms_angstrom": {"Si117": [0.09, -0.07, 0.62], "O206": [0.62, 1.18, -0.21], "O183": [-1.19, -0.81, -0.04], "O198": [1.25, -1.13, 0.87], "F209": [-0.41, 0.51, 2.0], "Si126": [-2.0, -1.96, 0.79], "Si135": [1.32, 2.41, -0.97], "O168": [-0.88, -2.77, 1.63], "Si105": [0.58, -3.28], "O174": [1.59, 1.86, -2.46], "O201": [3.16, -1.68, -0.8], "O147": [-2.99, -1.3, 1.86], "O145": [-3.57, 1.15, 1.22], "O164": [-0.28, -1.56, 3.91], "Si121": [-3.6, 0.08, 2.43], "O143": [1.13, 0.73, 4.27], "O195": [-2.83, 0.68, 3.69], "Si130": [0.21, -0.43, 4.96], "Ge103": [2.52, -0.86, -4.28]}, "PBEsol's initial-state changes of the near atoms' lines, with no hole, eV": {"Si117 2p": 0.21, "O206 1s": 0.13, "O183 1s": 0.05, "O198 1s": 0.1, "Si126 2p": 0.04, "Si135 2p": 0.06, "O168 1s": 0.06, "Si105 2p": -0.47, "O174 1s": 0.05, "O201 1s": 0.07, "O147 1s": 0.0, "O145 1s": 0.01, "O164 1s": -0.07, "Si121 2p": -0.03, "O143 1s": -0.1, "O195 1s": -0.12, "Si130 2p": -0.06, "Ge103 2p": 0.03}}, {"charge": "−1", "net_spin_moment_mu_B": 0, "place": "3.8 Å into the amorphous SiO₂ from interface 1", "new_bonds_angstrom": {"Si117–F209": 1.59}, "atoms_with_a_hole": [{"atom": "F209", "which": "added", "place": "5.9 Å into the amorphous SiO₂ from interface 1", "bonds_angstrom": {"Si117": 1.588}, "iao_charge": -0.55, "F 1s binding energy from the valence edge of Si₀.₇₅Ge₀.₂₅, eV": {"HSE06": 685.96, "r²SCAN": 686.31, "PBEsol": 686.39}}, {"atom": "Si105", "which": "3.1 Å from the defect's centre", "place": "0.8 Å into the amorphous SiO₂ from interface 1", "bonds_angstrom": {"O174": 1.735, "Si100": 2.327, "Ge103": 2.44}, "bond_angles_degrees": [92, 99, 104], "iao_charge": 0.23, "Si 2p shift, eV": {"r²SCAN": -0.69, "PBEsol": -0.61}, "parts_of_PBEsol's_shift_eV": {"initial_state": -0.92, "final_state": 0.31}, "change_eV": {"HSE06": -2.56, "r²SCAN": -2.53, "PBEsol": -2.24}, "parts_of_PBEsol's_change_eV": {"initial_state": -1.8, "final_state": -0.44}}, {"atom": "Si117", "which": "bonded to the added F", "place": "4.4 Å into the amorphous SiO₂ from interface 1", "bonds_angstrom": {"O206": 1.583, "F209": 1.588, "O198": 1.6, "O183": 1.626}, "iao_charge": 1.89, "Si 2p shift, eV": {"HSE06": 3.74, "r²SCAN": 3.83, "PBEsol": 3.42}, "parts_of_PBEsol's_shift_eV": {"initial_state": 1.17, "final_state": 2.25}, "change_eV": {"HSE06": -0.09, "r²SCAN": -0.1, "PBEsol": -0.11}, "parts_of_PBEsol's_change_eV": {"initial_state": -0.22, "final_state": 0.11}}, {"atom": "O174", "which": "3.4 Å from the defect's centre", "place": "1.4 Å into the amorphous SiO₂ from interface 1", "bonds_angstrom": {"Si135": 1.593, "Si105": 1.735}, "bond_angles_degrees": [125], "O 1s shift, eV": {"HSE06": -2.22, "r²SCAN": -2.18, "PBEsol": -2.07}, "parts_of_PBEsol's_shift_eV": {"initial_state": -0.88, "final_state": -1.19}, "change_eV": {"HSE06": -1.4, "r²SCAN": -1.35, "PBEsol": -1.23}, "parts_of_PBEsol's_change_eV": {"initial_state": -0.89, "final_state": -0.34}}], "near_atoms_angstrom": {"Si117": [0.09, 0.02], "O183": [-1.22, -0.7, -0.06], "O206": [0.62, 1.38, -0.02], "O198": [1.26, -1.07], "F209": [-0.41, 0.45, 2.03], "Si126": [-2.01, -1.86], "Si135": [1.28, 2.51, -0.97], "Si105": [0.69, 0.44, -2.99], "O168": [-0.89, -2.67, 1.61], "O174": [1.48, 1.87, -2.42], "O201": [3.22, -1.63, -0.85], "O147": [-3.01, -1.22, 1.84], "O164": [-0.28, -1.51, 3.92], "Si121": [-3.63, 0.17, 2.39], "O143": [1.11, 0.81, 4.26], "O195": [-2.85, 0.79, 3.64], "Si130": [0.2, -0.35, 4.94], "Ge103": [2.41, -0.7, -4.28], "O208": [-1.35, -2.38, -4.2]}, "PBEsol's initial-state changes of the near atoms' lines, with no hole, eV": {"Si117 2p": -0.22, "O183 1s": -0.37, "O206 1s": -0.42, "O198 1s": -0.34, "Si126 2p": -0.26, "Si135 2p": -0.61, "Si105 2p": -1.8, "O168 1s": -0.24, "O174 1s": -0.89, "O201 1s": -0.43, "O147 1s": -0.32, "O164 1s": -0.38, "Si121 2p": -0.32, "O143 1s": -0.36, "O195 1s": -0.38, "Si130 2p": -0.31, "Ge103 2p": -0.66, "O208 1s": -0.35}}], "agreement_of_the_functionals_on_the_changes": {"margin": 0.1, "all methods": {"on_each_atom's_sign": {"agree": 6, "disagree": 0, "too_close_to_tell": 1}, "on_each_pair's_order": {"agree": 21, "disagree": 0}}, "r²SCAN against HSE06": {"on_each_atom's_sign": {"agree": 6, "disagree": 0, "too_close_to_tell": 1}, "on_each_pair's_order": {"agree": 21, "disagree": 0}, "mean_difference": -0.0129, "mean_absolute_difference_as_percent_of_the_mean_size": 3.3, "mean_absolute_difference_in_changes_between_atoms_as_percent_of_their_mean_size": 2.9}, "PBEsol against HSE06": {"on_each_atom's_sign": {"agree": 5, "disagree": 0, "too_close_to_tell": 1}, "on_each_pair's_order": {"agree": 15, "disagree": 0}, "mean_difference": 0.015, "mean_absolute_difference_as_percent_of_the_mean_size": 12.2, "mean_absolute_difference_in_changes_between_atoms_as_percent_of_their_mean_size": 12.0}}, "median minutes for one hole on 32 CPUs, with each functional starting from the last one's orbitals": {"PBEsol": 3.5, "r²SCAN": 4.4, "HSE06": 19.6}, "run_times": ["single points of the ground state in VASP, in PBEsol, then r²SCAN, then HSE06, 4 runs (208 atoms): 1,570 to 4,067 s each on 32 vCPUs (AMD EPYC).", "single points with a core hole in VASP, in PBEsol, then r²SCAN, then HSE06, 21 runs (208 atoms): 999 to 11,237 s each on 32 vCPUs (AMD EPYC, Intel Xeon).", "single points with a core hole and no empty bands in VASP, from PBEsol's ground state, in PBEsol, 2 runs (208 atoms): 441 to 469 s each on 32 vCPUs (AMD EPYC).", "single points with a core hole in VASP, in PBEsol, then r²SCAN (208 atoms): 900 s on 32 vCPUs (Intel Xeon)."]}